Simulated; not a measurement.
{"formula": "Tl2BiNpO8", "space_group": "Cmmm", "property": "relaxed structure and formation energy", "method": {"name": "r²SCAN", "program": "dft", "known_error": "On compounds of Pa to Cm in our tests, with or without rVV10, it missed over 50 measured formation enthalpies by 0.07 to 0.08 eV per atom and 147 volumes by 2.2% on average."}, "notes": ["A learned potential took the relaxation's first steps, and DFT finished it. No distortion of lower symmetry was looked for, except any that an order of spins or orbitals brings, so the crystal may be unstable against one.", "The values with spin–orbit coupling rest on a further run, with no atom moved and the spins started along c. All the others leave it out. With Pa to Cm we haven't tested the coupling's effect on the formation energy against measurement, and it can differ much between functionals and between programs.", "The hull is built from a list of measured and predicted phases of these elements, in the same method. Most of those were relaxed by a learned potential and then loosely by DFT, which in a few left the potential's cell as it was.", "In our tests the cohesive energies of Th to Cm missed by up to 1 eV per atom.", "Without spin–orbit coupling, which lowers free atoms of Tl, Pb, Bi and Po, the cohesive energy is too high.", "A label such as O1 counts that element's sites, in the structure's order.", "Our list of phases has no other structure of this formula, so none was compared.", "A partly filled 5f shell has several states in r²SCAN, and a calculation can end in one that is up to 0.1 eV per atom above the lowest, with another gap and another ranking of the magnetic orders.", "The moments on neptunium are the spins alone, without the orbital moment, which opposes the spin and is usually as large or larger. The real moments on neptunium, and their order, may be quite different, or they may vanish.", "Neptunium has no stable isotope, so this crystal is radioactive.", "r²SCAN can give a metal moments that are too large, or that the real one lacks, and can choose the wrong order."], "caution": "Some of these results are doubtful; see the notes after them.", "values": {"formation_energy_eV_per_atom": -1.538, "energy_above_hull_meV_per_atom": 79, "cohesive_energy_eV_per_atom": 4.33, "band_gap_eV": 0.0, "states_at_fermi_level_per_eV_per_atom": 0.08, "unenhanced_sommerfeld_coefficient_mJ_per_K2_per_mol_of_atoms": 0.2, "density_g_per_cm3": 9.24, "volume_Å3_per_atom": 14.72, "magnetic_order": "antiferromagnetic", "kind_of_order_is_decided_in_this_method": true, "net_moment_μB_per_formula_unit": 0.0, "formation_energy_with_spin_orbit_eV_per_atom": -1.502, "band_gap_with_spin_orbit_eV": 0.0, "states_at_fermi_level_with_spin_orbit_per_eV_per_atom": 0.11, "dimensions_of_bonding": 3, "is_polar": false, "nearest_neighbours_Å": {"Np–O": 2.07, "Bi–O": 2.14, "Tl–O": 2.22}, "neighbours": {"Tl": "6 O (2 at 2.22, 2 at 2.25 and 2 at 2.30 Å) [TlO₆ octahedron, angles 77 to 101°]", "Bi": "6 O (2 at 2.14 and 4 at 2.29 Å) [BiO₆ octahedron, angles 72 to 108°]", "Np": "6 O (2 at 2.07 and 4 at 2.08 Å) [NpO₆ octahedron, angles 80 to 100°]", "O1": "1 Bi at 2.14 Å and 2 Tl at 2.22 Å", "O2": "1 Np at 2.07 Å and 2 Tl at 2.25 Å", "O3": "1 Np at 2.08 Å, 1 Bi at 2.29 Å and 1 Tl at 2.30 Å"}, "shortest_distances_of_other_pairs_Å": {"Tl–Tl": 3.44, "Bi–Np": 3.46, "Tl–Np": 3.91, "Tl–Bi": 3.92}, "lowest_mixture_of_other_formulas": [{"formula": "Tl2O3", "space_group": "Ia-3", "share_of_atoms": 0.417, "formation_energy_eV_per_atom": -0.783, "structure_is_from": "the Materials Project"}, {"formula": "Bi2NpO6", "space_group": "Pca2_1", "share_of_atoms": 0.375, "formation_energy_eV_per_atom": -2.12, "structure_is_by_analogy": true}, {"formula": "NpO3", "space_group": "I4/mcm", "share_of_atoms": 0.167, "formation_energy_eV_per_atom": -2.971, "structure_is_by_analogy": true}, {"formula": "O2", "space_group": "C2/m", "share_of_atoms": 0.042, "formation_energy_eV_per_atom": -0.028, "structure_is_from": "the Materials Project"}], "energy_above_that_mixture_meV_per_atom": 79}, "structure": {"cell": {"a": 7.036, "b": 7.267, "c": 6.911}, "sites": [["Tl", "4k", 0, 0, 0.2514], ["Bi", "2b", 0.5, 0, 0], ["Np", "2c", 0.5, 0, 0.5], ["O", "4g", 0.1959, 0, 0], ["O", "4h", 0.2063, 0, 0.5], ["O", "8n", 0, 0.3155, 0.269]], "relaxed_in": "r²SCAN", "before_relaxation": {"source": "a calculated one from the Alexandria database", "space_group": "Cmmm", "cell": {"a": 7.261, "b": 7.574, "c": 6.943}, "sites": [["Tl", "4k", 0, 0, 0.2501], ["Bi", "2b", 0.5, 0, 0], ["Np", "2c", 0.5, 0, 0.5], ["O", "4g", 0.1905, 0, 0], ["O", "4h", 0.2044, 0, 0.5], ["O", "8n", 0, 0.324, 0.2859]]}}, "notes_on_the_results": {"notes": ["The states at the Fermi level are averaged over about 0.1 eV. Its bands overlap so little that this average may be what gives it most of them, so they and the Sommerfeld coefficient are only rough.", "Through its 6 O, Tl shares edges with 2 Tl, and corners with 4 Bi and 4 Np. Through its 6 O, Bi shares edges with 2 Np, and corners with 8 Tl. Through its 6 O, Np shares edges with 2 Bi, and corners with 8 Tl.", "The formation energy is relative to hcp Tl, rhombohedral Bi, α-Np and O₂ molecules.", "It has no gap, as the valence and conduction bands overlap, by at least 0.11 eV. r²SCAN puts the filled 5f levels of neptunium too high and the empty ones too low, which can close a gap. Such salts are usually insulators, so the real crystal may well have a gap.", "With spin–orbit coupling it has no gap, as the valence and conduction bands overlap by at least 0.16 eV. Without it there is none, as they overlap by at least 0.11 eV. The two overlaps come from different k-points, so a change in them needn't all be the coupling's."]}, "run_times": {"relaxation_and_ground_state": ["The learned potential PET-OMat, first guess at the structure, which DFT may not use (12 atoms): 12 s on 4 vCPUs (AMD EPYC).", "r²SCAN single point, 5 runs (12 atoms): from 22 s (150 k-points, light settings) to 66 s (192 k-points, spin-polarised, light settings) on 4 vCPUs (Intel Xeon), summing to 4.0 min.", "r²SCAN single point, 16 runs: from 7 s (24 atoms, 75 k-points, spin-polarised, light settings) to 1.9 min (24 atoms, 256 k-points, spin-polarised) on 16 vCPUs, summing to 11 min.", "r²SCAN relaxation, 2 runs (12 atoms, 216 k-points): 27 s (10 steps) and 2.4 min (spin-polarised, 12 steps) on 16 vCPUs.", "r²SCAN single point with band energies, 2 runs (24 atoms, 256 k-points, spin-polarised): 81 s (bands at 203 k-points) and 3.5 min (bands at 25 k-points) on 16 vCPUs.", "r²SCAN single point with density of states (24 atoms, 64 k-points, 512-point k-mesh for the density of states, spin-polarised): 1.8 min on 16 vCPUs (Intel Xeon).", "r²SCAN+SOC single point with density of states (24 atoms, 64 k-points, 512-point k-mesh for the density of states): 22 min on 16 vCPUs (Intel Xeon).", "r²SCAN+SOC single point with band energies (24 atoms, 64 k-points, bands at 15 k-points): 7.0 min on 16 vCPUs (Intel Xeon).", "Together these used 13 vCPU-hours."]}}